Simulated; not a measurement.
{"series": "Co through sheets with a divacancy", "what_changes": "the sheet", "about": "These values are gathered from the members' own records, and the series may have further members that aren't given here. A pair of members is compared in the methods that have both. The methods disagree on it if two put it in opposite orders, each by more than any stated margin, and it's otherwise too close to tell if one is within that margin. Signs are counted likewise. A percentage is null where the mean size is within the margin. Agreement between methods doesn't show that they're right.", "quantities": [{"quantity": "the barrier for one neutral atom to pass through, from where it lands on the upper face (0 where it falls into the opening; a low one can hide a deep trap, as it leaves out the energy to get away), in eV", "methods_and_checks": ["Plane-wave PAW DFT in our DFT code, on a neutral, free-standing sheet. r²SCAN+rVV10 (in TaS₂ and NbS₂, rev-vdW-DF2) relaxed the minima and paths, which the learned potential PET-MAD-S 1.6 proposed, and the other functionals are single points at its structures. The barriers are unchecked, as we found no measured one for a metal's passage through a known opening. Against related measurements, mostly on supported sheets or bulk crystals, r²SCAN+rVV10 missed two of our marks. Taking a top under the free atom's energy plus 0.3 eV as passable, it gave 4 of 5 reported outcomes (3 of them inferred with DFT's help), but not the only one that was blocked, Au at bilayer silica. For K on graphene it gave a binding 46% (0.46 eV) stronger, and a height just over 7% lower, than those on graphite, against marks of 25% and 7%. It met our marks on 6 bond lengths in graphene's holes (1.2% off on average; 4 are EXAFS fits of N-doped carbon powders) and on adatoms' sites and magnetism (5 of 6 right, but not Co's site). The search can miss a lower path or minimum. A second one, with other random starts and twice the effort, moved 5 of 58 random cases' barriers by over 0.1 eV: one down by 0.4 eV (53%), and four up by 8 to 14%. Another learned potential led DFT to a barrier over 0.1 eV lower in 2 of 27 (by 4 to 5%), and to such a deeper minimum in 1 of 28 (by 7% of its binding). Cells about twice as large moved 10 barriers by 0.05 eV on average (1.5% of their mean, but 45% of the smallest), and their binding energies by up to 7%, though the cases that depend most on the k-mesh weren't among them. In 4 cases VASP, on the same structures, differed by up to 0.02 eV in the barrier (at most 8%) and up to 0.13 eV in the binding energy (29% of that one)."], "members": [{"member": "graphene", "note": "A negative barrier means that those single points put the top's structure under the landing's, so that they show no barrier at that structure. In r²SCAN+rVV10 the opening holds the atom 5.3 eV more tightly than the perfect sheet does, so getting away costs more than passing.", "r²SCAN+rVV10": -0.03, "HSE06+rVV10": -0.06, "rev-vdW-DF2": 0.01, "RPBE": 0.01}, {"member": "monolayer h-BN", "note": "In r²SCAN+rVV10 the opening holds the atom 6.9 eV more tightly than the perfect sheet does, so getting away costs more than passing.", "r²SCAN+rVV10": 0.16, "HSE06+rVV10": 0.14, "rev-vdW-DF2": 0.24, "RPBE": 0.26}], "agreement": {"margin": 0.1, "all methods": {"on_each_member's_sign": {"agree": 1, "disagree": 0, "too_close_to_tell": 1}, "on_each_pair's_order": {"agree": 1, "disagree": 0}}, "HSE06+rVV10 against r²SCAN+rVV10": {"on_each_member's_sign": {"agree": 1, "disagree": 0, "too_close_to_tell": 1}, "on_each_pair's_order": {"agree": 1, "disagree": 0}, "mean_difference": -0.025, "mean_absolute_difference_as_percent_of_the_mean_size": null, "mean_absolute_difference_in_changes_between_members_as_percent_of_their_mean_size": 5.3}, "rev-vdW-DF2 against r²SCAN+rVV10": {"on_each_member's_sign": {"agree": 1, "disagree": 0, "too_close_to_tell": 1}, "on_each_pair's_order": {"agree": 1, "disagree": 0}, "mean_difference": 0.06, "mean_absolute_difference_as_percent_of_the_mean_size": null, "mean_absolute_difference_in_changes_between_members_as_percent_of_their_mean_size": 21.1}, "RPBE against r²SCAN+rVV10": {"on_each_member's_sign": {"agree": 1, "disagree": 0, "too_close_to_tell": 1}, "on_each_pair's_order": {"agree": 1, "disagree": 0}, "mean_difference": 0.07, "mean_absolute_difference_as_percent_of_the_mean_size": null, "mean_absolute_difference_in_changes_between_members_as_percent_of_their_mean_size": 31.6}}}, {"quantity": "the atom's binding energy in the deepest minimum that was found at the opening with the sheet's atoms in their places, from the free atom (positive where it binds), in eV", "methods_and_checks": ["Plane-wave PAW DFT in our DFT code, on a neutral, free-standing sheet. r²SCAN+rVV10 (in TaS₂ and NbS₂, rev-vdW-DF2) relaxed the minima and paths, which the learned potential PET-MAD-S 1.6 proposed, and the other functionals are single points at its structures. The barriers are unchecked, as we found no measured one for a metal's passage through a known opening. Against related measurements, mostly on supported sheets or bulk crystals, r²SCAN+rVV10 missed two of our marks. Taking a top under the free atom's energy plus 0.3 eV as passable, it gave 4 of 5 reported outcomes (3 of them inferred with DFT's help), but not the only one that was blocked, Au at bilayer silica. For K on graphene it gave a binding 46% (0.46 eV) stronger, and a height just over 7% lower, than those on graphite, against marks of 25% and 7%. It met our marks on 6 bond lengths in graphene's holes (1.2% off on average; 4 are EXAFS fits of N-doped carbon powders) and on adatoms' sites and magnetism (5 of 6 right, but not Co's site). The search can miss a lower path or minimum. A second one, with other random starts and twice the effort, moved 5 of 58 random cases' barriers by over 0.1 eV: one down by 0.4 eV (53%), and four up by 8 to 14%. Another learned potential led DFT to a barrier over 0.1 eV lower in 2 of 27 (by 4 to 5%), and to such a deeper minimum in 1 of 28 (by 7% of its binding). Cells about twice as large moved 10 barriers by 0.05 eV on average (1.5% of their mean, but 45% of the smallest), and their binding energies by up to 7%, though the cases that depend most on the k-mesh weren't among them. In 4 cases VASP, on the same structures, differed by up to 0.02 eV in the barrier (at most 8%) and up to 0.13 eV in the binding energy (29% of that one)."], "members": [{"member": "graphene", "r²SCAN+rVV10": 6.09, "HSE06+rVV10": 5.44, "rev-vdW-DF2": 5.47, "RPBE": 4.45}, {"member": "monolayer h-BN", "r²SCAN+rVV10": 7.65, "HSE06+rVV10": 7.21, "rev-vdW-DF2": 7.33, "RPBE": 6.53}], "agreement": {"margin": 0.1, "all methods": {"on_each_member's_sign": {"agree": 2, "disagree": 0}, "on_each_pair's_order": {"agree": 1, "disagree": 0}}, "HSE06+rVV10 against r²SCAN+rVV10": {"on_each_member's_sign": {"agree": 2, "disagree": 0}, "on_each_pair's_order": {"agree": 1, "disagree": 0}, "mean_difference": -0.545, "mean_absolute_difference_as_percent_of_the_mean_size": 7.9, "mean_absolute_difference_in_changes_between_members_as_percent_of_their_mean_size": 13.5}, "rev-vdW-DF2 against r²SCAN+rVV10": {"on_each_member's_sign": {"agree": 2, "disagree": 0}, "on_each_pair's_order": {"agree": 1, "disagree": 0}, "mean_difference": -0.47, "mean_absolute_difference_as_percent_of_the_mean_size": 6.8, "mean_absolute_difference_in_changes_between_members_as_percent_of_their_mean_size": 19.2}, "RPBE against r²SCAN+rVV10": {"on_each_member's_sign": {"agree": 2, "disagree": 0}, "on_each_pair's_order": {"agree": 1, "disagree": 0}, "mean_difference": -1.38, "mean_absolute_difference_as_percent_of_the_mean_size": 20.1, "mean_absolute_difference_in_changes_between_members_as_percent_of_their_mean_size": 33.3}}}]}